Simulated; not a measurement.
{"formula": "Sr2Ir2Si2B", "space_group": "C2/m", "property": "electric field gradients and quadrupole couplings", "method": {"name": "r²SCAN", "program": "dft", "known_error": "These runs use's own PAW data, which differ from the ground state's."}, "notes": ["The gradients are for atoms at rest. Vzz is the tensor's principal value of largest size. A coupling is the size of eQVzz/h, for the isotope's tabulated quadrupole moment Q (Stone, IAEA, INDC(NDS)-0833, 2021).", "Spin–orbit coupling is left out, which can move the gradients at and beside Ir. In our tests it moved some heavy elements' by next to nothing, and Bi's in Bi₂Se₃ by over half."], "caution": "Some of these results are doubtful; see the notes after them.", "structure": {"cell": {"a": 11.517, "b": 4.211, "c": 7.414, "beta": 127.37}, "sites": [["Sr", "4i", 0.4374, 0, 0.6846], ["Ir", "4i", 0.1958, 0, 0.0825], ["Si", "4i", 0.1896, 0, 0.7552], ["B", "2a", 0, 0, 0]], "relaxed_in": "r²SCAN", "starting_structure": "a calculated one from the Alexandria database"}, "values": {"sites": {"Sr": {"Vzz_1e21_V_per_m2": 2.42, "asymmetry": 0.57, "isotope": "87Sr", "quadrupole_coupling_size_MHz": 17.9, "highest_NQR_line_MHz": 2.9}, "Ir": {"Vzz_1e21_V_per_m2": 6.43, "asymmetry": 0.19, "Vzz_axis": "at 90° to its shortest bond (to B)", "isotope": "191Ir", "quadrupole_coupling_size_MHz": 127, "highest_NQR_line_MHz": 63.8}, "Si": {"Vzz_1e21_V_per_m2": 4.36, "asymmetry": 0.55}, "B": {"Vzz_1e21_V_per_m2": -2.59, "asymmetry": 0.16, "isotope": "11B", "quadrupole_coupling_size_MHz": 2.55, "highest_NQR_line_MHz": 1.28}}}, "ground_state": {"method": "r²SCAN", "program": "dft", "energy_above_hull_meV_per_atom": 0, "magnetic_order": "none"}, "notes_on_the_results": {"notes": ["By Löwdin's projections in the DFT code, Ir's d orbitals hold 7.97 electrons, and dxy + dx²−y² − (dxz + dyz)/2 − dz² is −0.06, with z along the axis of Vzz. These counts move charge from anions to cations, so they compare only between sites with like neighbours, and to about 0.03 electron. A positive imbalance makes Vzz more positive, but uneven p orbitals, which aren't counted, often outweigh it.", "The gradient at Ir is less sure than the known error says.", "At Sr, Si and B, a coarser mesh of k-points may change the gradient by up to a quarter, or by 0.04 × 10²¹ V/m² where it is small."]}, "run_times": {"this_property": ["r²SCAN single point with electric field gradients (7 atoms, 2,880 k-points): 91 s on 4 vCPUs (Intel Xeon).", "r²SCAN single point with electric field gradients on a coarser k-mesh as a check (7 atoms, 1,350 k-points): 37 s on 4 vCPUs (Intel Xeon).", "r²SCAN single point (7 atoms, 672 k-points): 8 s on 16 vCPUs (AMD EPYC).", "Together these used 11 vCPU-minutes."]}}